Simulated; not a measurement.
{"formula": "YZnPO", "space_group": "R-3m", "property": "relaxed structure and formation energy", "method": {"name": "r²SCAN", "program": "dft", "known_error": "On compounds other than oxides and halides in our tests, it missed measured formation enthalpies by 0.06 eV per atom and volumes by 1.6% on average. Its competing phases and elements may have used any of our builds. Put on one zero, their energies agreed within 0.13 meV per atom in nine of ten, but about one magnetic run in fifty ended in another state."}, "notes": ["A learned potential took the relaxation's first steps, and DFT finished it. No distortion of lower symmetry was looked for, except any that an order of spins or orbitals brings, so the crystal may be unstable against one.", "The hull is built from a list of measured and predicted phases of these elements, in the same method. Most of those were relaxed by a learned potential and then loosely by DFT, which in a few left the potential's cell as it was.", "In our tests the cohesive energies of 22 transition metals missed by 0.4 eV per atom on average, and a compound carries its elements' errors in proportion.", "The gap in r²SCAN is typically 20 to 30% too narrow, by our tests."], "caution": "Some of these results are doubtful; see the notes after them.", "structure": {"cell": {"a": 3.875, "c": 30.299}, "sites": [["Y", "6c", 0, 0, 0.1203], ["Zn", "6c", 0, 0, 0.3037], ["P", "6c", 0, 0, 0.3877], ["O", "6c", 0, 0, 0.1945]], "relaxed_in": "r²SCAN", "before_relaxation": {"source": "a calculated one from the Materials Project", "space_group": "R-3m", "cell": {"a": 3.908, "c": 30.491}, "sites": [["Y", "6c", 0, 0, 0.1202], ["Zn", "6c", 0, 0, 0.3038], ["P", "6c", 0, 0, 0.3881], ["O", "6c", 0, 0, 0.1947]]}}, "values": {"formation_energy_eV_per_atom": -2.089, "energy_above_hull_meV_per_atom": 0, "cohesive_energy_eV_per_atom": 5.04, "band_gap_eV": 1.56, "gap_is_direct": false, "least_direct_gap_eV": 1.66, "density_g_per_cm3": 5.09, "volume_Å3_per_atom": 16.41, "magnetic_order": "none", "dimensions_of_bonding": 3, "is_polar": false, "nearest_neighbours_Å": {"Y–O": 2.25, "Zn–P": 2.36}, "neighbours": {"Y": "4 O (1 at 2.25 and 3 at 2.31 Å) and 3 P at 3.00 Å", "Zn": "4 P (3 at 2.36 and 1 at 2.54 Å) and 3 Zn at 2.87 Å [ZnP₄ tetrahedron]", "P": "4 Zn (3 at 2.36 and 1 at 2.54 Å) and 3 Y at 3.00 Å", "O": "4 Y (1 at 2.25 and 3 at 2.31 Å)"}, "shortest_distances_of_other_pairs_Å": {"Y–Zn": 3.54, "Y–Y": 3.59}, "lowest_mixture_of_other_formulas": [{"formula": "YZn3P3", "space_group": "P6_3/mmc", "share_of_atoms": 0.583, "formation_energy_eV_per_atom": -0.75, "structure_is_from": "the Materials Project"}, {"formula": "Y2O3", "space_group": "Ia-3", "share_of_atoms": 0.417, "formation_energy_eV_per_atom": -3.871, "structure_is_from": "the Materials Project"}], "energy_above_that_mixture_meV_per_atom": -39}, "notes_on_the_results": {"notes": ["Through its 3 P and 4 O, Y shares edges with 9 Y and 3 Zn, and corners with 6 Zn. Through its 4 P, Zn shares edges with 3 Y and 3 Zn, and corners with 6 Y and 6 Zn (Zn–P–Zn 110°).", "The formation energy is relative to hcp Y (ferromagnetic in r²SCAN, unlike the real metal; the moments lower that metal by about 40 meV per Y atom), hcp Zn, black P (measured enthalpies usually start from red P or else from white P, which lies higher) and O₂ molecules.", "Learned potentials relaxed some other structures of this formula and put them higher, and DFT didn't calculate them, so one may still be lower. The nearest is in space group P4/nmm, and is estimated to lie about 35 meV per atom higher.", "The relaxed crystal is itself among the listed phases, one from the Materials Project, and the Materials Project or the COD lists a sample in its space group.", "No moments survive from a start with parallel spins.", "The band gap is indirect, from the zone-boundary point k = (0, 0, 1.5) to a point near k = (0.31, 0.3, 0.03). The least direct gap lies at Γ. Here k is in the reciprocal axes of the conventional cell."]}, "run_times": {"relaxation_and_ground_state": ["r²SCAN single point, 2 runs (8 atoms): 7 s (100 k-points, spin-polarised) and 8 s (432 k-points) on 4 vCPUs (AMD EPYC).", "r²SCAN relaxation (8 atoms, 100 k-points, 5 steps): 8 s on 4 vCPUs (AMD EPYC).", "r²SCAN single point with band energies, 4 runs (8 atoms, 100 k-points): from 6 s (bands at 15 k-points) to 9 s (bands at 60 k-points) on 4 vCPUs (AMD EPYC), summing to 28 s.", "Together these used 3.4 vCPU-minutes."]}}